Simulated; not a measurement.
{"formula": "Sc2In", "space_group": "P6_3/mmc", "property": "electric field gradients and quadrupole couplings", "method": {"name": "r²SCAN", "program": "dft", "known_error": "In our tests on 74 crystals, none a known magnet or with a U, 83 quadrupole couplings lay typically 10% from the measured ones, but small ones can be far off, and in four salts with nearly degenerate d orbitals Fe's Mössbauer splittings were mostly 1.6 to 3 times too large."}, "notes": ["The gradients are for atoms at rest. Vzz is the tensor's principal value of largest size. A coupling is the size of eQVzz/h, for the isotope's tabulated quadrupole moment Q (Stone, IAEA, INDC(NDS)-0833, 2021). A site's number counts its element's sites in the structure's order.", "Spin–orbit coupling is left out, which can move the gradients at and beside In. In our tests it moved some heavy elements' by next to nothing, and Bi's in Bi₂Se₃ by over half.", "The gradients are those of the magnetic state, whose order, uneven filling of the orbitals or slight distortion can give a site a gradient or an asymmetry that the structure's symmetry forbids. Where it makes a site's atoms differ, the largest is given. An NQR line leaves out the hyperfine field of that order, which would split it.", "The remaining notes are on the crystal's structure and ground state.", "r²SCAN can give a metal moments that are too large, or that the real one lacks, and can choose the wrong order."], "caution": "Some of these results are doubtful; see the notes after them.", "values": {"sites": {"Sc1": {"Vzz_1e21_V_per_m2": -1.28, "asymmetry": 0.0, "isotope": "45Sc", "quadrupole_coupling_size_MHz": 6.79, "highest_NQR_line_MHz": 1.45}, "Sc2": {"Vzz_1e21_V_per_m2": 1.32, "asymmetry": 0.0, "isotope": "45Sc", "quadrupole_coupling_size_MHz": 7.02, "highest_NQR_line_MHz": 1.51}, "In": {"Vzz_1e21_V_per_m2": 3.16, "asymmetry": 0.0, "Vzz_axis": "along c (towards a neighbouring Sc)", "isotope": "115In", "quadrupole_coupling_size_MHz": 58.9, "highest_NQR_line_MHz": 9.82}}}, "structure": {"cell": {"a": 5.034, "c": 6.296}, "sites": [["Sc", "2a", 0, 0, 0], ["Sc", "2c", "1/3", "2/3", 0.25], ["In", "2d", "1/3", "2/3", 0.75]], "relaxed_in": "r²SCAN", "starting_structure": "a calculated one from the Materials Project"}, "ground_state": {"method": "r²SCAN", "program": "dft", "energy_above_hull_meV_per_atom": 0, "magnetic_order": "ferromagnetic"}, "notes_on_the_results": {"notes": ["By Löwdin's projections, In's p orbital along the axis of Vzz holds 0.96 electrons, and the two across it 1.03 each on average. These counts move charge from anions to cations, so they compare only between sites with like neighbours, and to about 0.03 electron. So small an imbalance says little about the gradient.", "At Sc1 and Sc2, a coarser mesh of k-points may change the gradient by up to a quarter, or by 0.04 × 10²¹ V/m² where it is small."]}, "run_times": {"this_property": ["r²SCAN single point with electric field gradients, 2 runs (6 atoms, spin-polarised): 12 s (1,690 k-points) and 22 s (3,328 k-points) on 16 vCPUs (AMD EPYC).", "r²SCAN single point (6 atoms, 1,152 k-points, spin-polarised): 29 s on 4 vCPUs (AMD EPYC).", "Together these used 11 vCPU-minutes."]}}